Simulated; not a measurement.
{"material": "Zr5AgIn3", "space_group": "P6_3/mcm (193)", "method": "Plane-wave PAW DFT in our DFT code, on a perfect, fully ordered crystal, which may really be disordered, or stable only at another pressure or temperature. The main method, r²SCAN, relaxed it at 0 K within its space group, and searched its primitive cell for a lower electronic or magnetic state. Its Fermi surface is in r²SCAN, PBEsol, LAK (the meta-GGA of Lebeda, Aschebrock and Kümmel), HSE06 and r²SCAN with spin–orbit coupling, all from that structure and any moments, with no further search. Spin–orbit coupling is left out unless it's named. The interpolated bands were cut into sheets at a row of energies, for a thermal mean at 295 K, and Chambers's formula was summed over the electrons' semiclassical orbits on them, without magnetic breakdown. Except in any section on phonons, the scattering isn't calculated. Every state is assumed to have either the same mean free path λ or the same relaxation time, whose size then cancels from the weak-field Hall coefficient. In r²SCAN, PBEsol, LAK, HSE06 and r²SCAN with spin–orbit coupling the sheets are the program's coarser ones, since the run with the usual ones failed. The Hall tensors for assumed scattering in r²SCAN, PBEsol, LAK, HSE06 and r²SCAN with spin–orbit coupling, at 295 K, and any bands' parts of them, come instead from further runs, in which our own code summed the weak-field limit of Chambers's formula over the sheets' triangles, with no orbits. Those sheets were cut at the usual accuracy, though in LAK without the program's optional refinement.", "definitions": "The Hall tensor R is that of E = (R B) × J, and is negative for electrons. Its mean is a third of its trace. The Hall density is 1/|eR|, from that mean, and counts the carriers only for a single round pocket. ρλ is the resistivity times an equal path, and its mean is that of the mean conductivity. The Hall mobility is the size of the mean R over the mean resistivity, so in an anisotropic metal it mixes directions. It's left out where the anisotropy is extreme, or puts it above the mobility for every choice of axes. The ballistic conductance is per area of the named plane. x lies along a, y in the plane of a and b, and z at right angles to both.", "tests": "Our tests, as shares of a Hall tensor's largest component (or of 0.5e-10 m³/C, if that is more), for assumed scattering: in the main method, finer meshes and sheets moved about 4,000 metals' tensors at 0 K by a median 0.3%, about one in 100 by over 10%, and the worst by 56%. Our own sum over the triangles stands in for the orbits where the usual sheets failed, where ρλ differs over tenfold between directions, or where the tensors at 0 and 295 K lie very far apart. In PBEsol, VASP with BoltzTraP2 repeated 131 cells of up to 8 atoms within a median 2.5% for equal paths and 5% for equal times, though a tenth were over about 20% off, and the worst 73%. The finer settings moved the mean transverse magnetoresistance at 100 T nm by a median 0.3% of itself and up to 20%, where it's over 0.001%. HSE06's k-mesh is twice as coarse as the others', and neither it nor the phonons' meshes were tested.", "lab_check": "Our Hall coefficients missed their lab check, which was fixed beforehand for equal paths. In 15 nonmagnetic compounds at room temperature, two of them silicides and none an aluminide, the main method's differed from the measured ones by a median 59%, with one sign wrong, and 5 of 14 elements' signs were wrong too. For equal times the compounds' differed by 57%, with no sign wrong. With the phonons' own scattering they differed by 39%, with no sign wrong, in the 14 that gave a value. Most of the measurements are of films or were read off figures, and three doubtful ones were left out. Other studies of three of our worst misses, which we looked for only afterwards, differ from those used by up to tenfold and lie nearer to ours, so these figures may overstate our errors up to twofold.", "series": ["Crystals in P6_3/mcm with 2 Ag, 4+6 Zr and 6 X in the primitive cell: Hall coefficients"], "doubts": ["Some of these results are doubtful; see the notes after them."], "with_the_phonons'_scattering": "Its phonons weren't calculated, so its stability is unchecked too.", "Hall_coefficient_at_295_K_for_assumed_scattering_1e-10_m3_C": {"r²SCAN": {"equal_mean_free_paths": {"field along a": 0.627, "field along c": 5.38, "mean": 2.21}, "equal_relaxation_times": {"field along a": -1.93, "field along c": 12.3, "mean": 2.82}}, "PBEsol": {"equal_mean_free_paths": {"field along a": 0.346, "field along c": 5.5, "mean": 2.06}, "equal_relaxation_times": {"field along a": -3.09, "field along c": 12.4, "mean": 2.06}}, "LAK": {"equal_mean_free_paths": {"field along a": -0.32, "field along c": 5.71, "mean": 1.69}, "equal_relaxation_times": {"field along a": -1.26, "field along c": 11.4, "mean": 2.97}}, "HSE06": {"equal_mean_free_paths": {"field along a": -0.919, "field along c": 5.46, "mean": 1.21}, "equal_relaxation_times": {"field along a": -1.52, "field along c": 9.64, "mean": 2.2}}, "r²SCAN with spin–orbit coupling": {"equal_mean_free_paths": {"field along a": 0.62, "field along c": 5.25, "mean": 2.16}, "equal_relaxation_times": {"field along a": -2.17, "field along c": 13.2, "mean": 2.96}}}, "its_mean_for_equal_paths": {"sign": "All 5 methods with a value have it positive, though they share that assumption.", "range_across_methods_1e-10_m3_C": 1.0, "as_percent_of_their_mean_size": 54.0}, "from_that_mean": {"r²SCAN": {"sign": "as of holes", "Hall_density_1e22_per_cm3": 2.82, "Hall_density_per_atom": 0.62, "Hall_mobility_for_each_nm_of_path_cm2_V_s": 1.23}, "PBEsol": {"sign": "as of holes", "Hall_density_1e22_per_cm3": 3.02, "Hall_density_per_atom": 0.664, "Hall_mobility_for_each_nm_of_path_cm2_V_s": 1.16}, "LAK": {"sign": "as of holes", "Hall_density_1e22_per_cm3": 3.69, "Hall_density_per_atom": 0.811, "Hall_mobility_for_each_nm_of_path_cm2_V_s": 0.924}, "HSE06": {"sign": "as of holes", "Hall_density_1e22_per_cm3": 5.17, "Hall_density_per_atom": 1.14, "Hall_mobility_for_each_nm_of_path_cm2_V_s": 0.639}, "r²SCAN with spin–orbit coupling": {"sign": "as of holes", "Hall_density_1e22_per_cm3": 2.89, "Hall_density_per_atom": 0.634, "Hall_mobility_for_each_nm_of_path_cm2_V_s": 1.18}}, "by_band_in_r²SCAN_for_equal_paths": {"about": "The bands near the Fermi level, upwards in energy, but for those with next to no part. Two that a screw axis sticks together on a face of the zone count as one.", "bands": [{"percent_of_the_conductivity": 0.8, "part_of_the_mean_Hall_coefficient_1e-10_m3_C": 0.27}, {"percent_of_the_conductivity": 51.2, "part_of_the_mean_Hall_coefficient_1e-10_m3_C": 5.66}, {"percent_of_the_conductivity": 47.6, "part_of_the_mean_Hall_coefficient_1e-10_m3_C": -3.44}, {"percent_of_the_conductivity": 0.5, "part_of_the_mean_Hall_coefficient_1e-10_m3_C": -0.282}]}, "magnetoresistance": {"about": "The rise of the resistivity in a field, in % and to no finer than 0.001, for equal paths. It depends only on the field times the path. A mean is over fields and currents along x, y and z. These values have no lab check.", "transverse_mean": {"r²SCAN": {"100 T nm": 5.9, "1000 T nm": 110.0}, "PBEsol": {"100 T nm": 6.1, "1000 T nm": 110.0}, "LAK": {"100 T nm": 4.6, "1000 T nm": 100.0}, "HSE06": {"100 T nm": 5.2, "1000 T nm": 120.0}, "r²SCAN with spin–orbit coupling": {"100 T nm": 5.9, "1000 T nm": 110.0}}, "longitudinal_mean": {"r²SCAN": {"100 T nm": 3.5, "1000 T nm": 46.0}, "PBEsol": {"100 T nm": 3.6, "1000 T nm": 46.0}, "LAK": {"100 T nm": 3.0, "1000 T nm": 43.0}, "HSE06": {"100 T nm": 3.4, "1000 T nm": 45.0}, "r²SCAN with spin–orbit coupling": {"100 T nm": 3.2, "1000 T nm": 43.0}}, "in_r²SCAN_at_100_T_nm": {"field along x": {"current along x": 5.1, "current along y": 12.0, "current along z": 3.8}, "field along y": {"current along x": 12.0, "current along y": 5.0, "current along z": 3.9}, "field along z": {"current along x": 2.1, "current along y": 2.1, "current along z": 0.51}}}, "Fermi_surface": {"r²SCAN": {"rho_lambda_1e-16_ohm_m2": {"along a": 30.9, "along c": 9.81, "mean": 18.0}, "mean_speed_1e5_m_s": 2.96, "ballistic_conductance_1e15_S_m2": {"(0001)": 0.605, "(10-10)": 0.288, "(11-20)": 0.286, "(10-11)": 0.516}}, "PBEsol": {"rho_lambda_1e-16_ohm_m2": {"along a": 30.7, "along c": 9.65, "mean": 17.8}, "mean_speed_1e5_m_s": 2.64, "ballistic_conductance_1e15_S_m2": {"(0001)": 0.607, "(10-10)": 0.285, "(11-20)": 0.283, "(10-11)": 0.525}}, "LAK": {"rho_lambda_1e-16_ohm_m2": {"along a": 32.3, "along c": 9.79, "mean": 18.3}, "mean_speed_1e5_m_s": 3.18, "ballistic_conductance_1e15_S_m2": {"(0001)": 0.609, "(10-10)": 0.283, "(11-20)": 0.282, "(10-11)": 0.511}}, "HSE06": {"rho_lambda_1e-16_ohm_m2": {"along a": 33.1, "along c": 10.2, "mean": 18.9}, "mean_speed_1e5_m_s": 3.71, "ballistic_conductance_1e15_S_m2": {"(0001)": 0.59, "(10-10)": 0.276, "(11-20)": 0.276, "(10-11)": 0.493}}, "r²SCAN with spin–orbit coupling": {"rho_lambda_1e-16_ohm_m2": {"along a": 31.9, "along c": 9.92, "mean": 18.4}, "mean_speed_1e5_m_s": 2.91, "ballistic_conductance_1e15_S_m2": {"(0001)": 0.597, "(10-10)": 0.28, "(11-20)": 0.279, "(10-11)": 0.508}}}, "at_0_K": {"Hall_coefficient_1e-10_m3_C": {"r²SCAN": {"equal_mean_free_paths": {"field along a": 1.34, "field along c": 3.86, "mean": 2.18}, "equal_relaxation_times": {"field along a": -1.82, "field along c": 11.9, "mean": 2.76}}}, "largest_change_of_a_component_with_finer_meshes_and_sheets_in_r²SCAN": {"equal_mean_free_paths": {"1e-10_m3_C": 0.056, "percent_of_the_largest_component": 1.4}, "equal_relaxation_times": {"1e-10_m3_C": 0.032, "percent_of_the_largest_component": 0.3}}}, "copper_calculated_likewise": {"Hall_coefficient_at_295_K_1e-10_m3_C": {"with_the_phonons'_scattering": {"r²SCAN": -0.399, "PBEsol": -0.389, "RPBE": -0.477}, "equal_mean_free_paths": {"r²SCAN": -0.357, "PBEsol": -0.358, "LAK": -0.35, "HSE06": -0.375}, "equal_relaxation_times": {"r²SCAN": -0.452, "PBEsol": -0.453, "LAK": -0.444, "HSE06": -0.472}}, "transverse_magnetoresistance_at_100_T_nm_percent": {"r²SCAN": 0.027, "PBEsol": 0.027, "LAK": 0.027, "HSE06": 0.028}}, "structure_in_r²SCAN": {"conventional_cell": {"lengths_A": [8.76, 8.76, 5.9497], "angles_deg": [90.0, 90.0, 120.0]}, "primitive_vectors_A": [[8.76, 0.0, 0.0], [-4.38, 7.5864, 0.0], [0.0, 0.0, 5.9497]], "fractional_sites": [["Zr", 0.3333, 0.6667, 0.0], ["Zr", 0.6667, 0.3333, 0.5], ["Zr", 0.6667, 0.3333, 0.0], ["Zr", 0.3333, 0.6667, 0.5], ["Zr", 0.2979, 0.0, 0.25], ["Zr", 0.0, 0.2979, 0.25], ["Zr", 0.7021, 0.7021, 0.25], ["Zr", 0.7021, 0.0, 0.75], ["Zr", 0.0, 0.7021, 0.75], ["Zr", 0.2979, 0.2979, 0.75], ["Ag", 0.0, 0.0, 0.0], ["Ag", 0.0, 0.0, 0.5], ["In", 0.6349, 0.0, 0.25], ["In", 0.0, 0.6349, 0.25], ["In", 0.3651, 0.3651, 0.25], ["In", 0.3651, 0.0, 0.75], ["In", 0.0, 0.3651, 0.75], ["In", 0.6349, 0.6349, 0.75]]}, "notes_on_the_results": {"doubts": ["In HSE06 the program warned of a possible lower state, with a gap or unpaired spins, though true metals can get that warning too. None was searched for.", "For a field along at least one axis, the Hall coefficient's sign depends on the scattering.", "In r²SCAN its bands' parts of the mean Hall coefficient for equal paths nearly cancel, so unequal scattering could change even its sign.", "In r²SCAN its ρλ differs 3.2-fold between directions, so a polycrystal's Hall coefficient can lie far from this mean."]}, "run_times": ["r²SCAN relaxation of the crystal, with a search for lower electronic states, in our DFT code (18 atoms): 277 s on 32 vCPUs (AMD EPYC 9755).", "r²SCAN Fermi sheets at 295 K, with their orbits in a magnetic field, in our DFT code, in which at least one calculation stopped for want of memory: 93 s on 16 vCPUs (Intel Xeon).", "r²SCAN Fermi sheets at 295 K, with their orbits in a magnetic field, in our DFT code (18 atoms): 390 s on 16 vCPUs (Intel Xeon).", "r²SCAN Fermi sheets at 0 K, with their orbits in a magnetic field, in our DFT code, 2 runs (18 atoms): 85 to 88 s each on 16 vCPUs (AMD EPYC, AMD EPYC 9755).", "PBEsol Fermi sheets at 295 K, with their orbits in a magnetic field, in our DFT code, in which at least one calculation stopped for want of memory: 103 s on 16 vCPUs (Intel Xeon).", "PBEsol Fermi sheets at 295 K, with their orbits in a magnetic field, in our DFT code (18 atoms): 444 s on 16 vCPUs (Intel Xeon).", "LAK Fermi sheets at 295 K, with their orbits in a magnetic field, in our DFT code, in which at least one calculation stopped for want of memory: 192 s on 16 vCPUs (Intel Xeon).", "LAK Fermi sheets at 295 K, with their orbits in a magnetic field, in our DFT code (18 atoms): 198 s on 16 vCPUs (AMD EPYC).", "HSE06 Fermi sheets at 295 K, with their orbits in a magnetic field, in our DFT code, in which at least one calculation stopped for want of memory, 2 runs: 167 to 831 s each on 16 vCPUs (AMD EPYC, Intel Xeon).", "HSE06 Fermi sheets at 295 K, with their orbits in a magnetic field, in our DFT code (18 atoms): 302 s on 32 vCPUs (Intel Xeon).", "r²SCAN with spin–orbit coupling Fermi sheets at 295 K, with their orbits in a magnetic field, in our DFT code, in which at least one calculation stopped for want of memory, 2 runs: 352 to 443 s each on 16 vCPUs (AMD EPYC 9755, Intel Xeon).", "r²SCAN with spin–orbit coupling Fermi sheets at 295 K, with their orbits in a magnetic field, in our DFT code (18 atoms): 445 s on 32 vCPUs (Intel Xeon).", "r²SCAN Fermi sheets at 295 K, for the sum over their triangles, in our DFT code, in which at least one calculation stopped for want of memory: 63 s on 16 vCPUs (AMD EPYC).", "r²SCAN Fermi sheets at 295 K, for the sum over their triangles, in our DFT code (18 atoms): 362 s on 32 vCPUs (AMD EPYC).", "PBEsol Fermi sheets at 295 K, for the sum over their triangles, in our DFT code, 2 runs (18 atoms): 139 to 1,025 s each on 16 vCPUs (AMD EPYC, Intel Xeon).", "LAK Fermi sheets at 295 K, for the sum over their triangles, in our DFT code (18 atoms): 107 s on 16 vCPUs (AMD EPYC).", "HSE06 Fermi sheets at 295 K, for the sum over their triangles, in our DFT code, 2 runs (18 atoms): 249 to 2,805 s each on 16 vCPUs (Intel Xeon).", "r²SCAN with spin–orbit coupling Fermi sheets at 295 K, for the sum over their triangles, in our DFT code, in which at least one calculation stopped for want of memory, 2 runs: 244 to 347 s each on 16 vCPUs (AMD EPYC).", "r²SCAN with spin–orbit coupling Fermi sheets at 295 K, for the sum over their triangles, in our DFT code, in which at least one calculation stopped for want of memory, 2 runs: 143 to 219 s each on 32 vCPUs (AMD EPYC, Intel Xeon).", "r²SCAN with spin–orbit coupling Fermi sheets at 295 K, for the sum over their triangles, in our DFT code, 2 runs (18 atoms): 203 to 1,567 s each on 32 vCPUs (AMD EPYC)."]}